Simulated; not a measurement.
{"formula": "LaIrSi", "space_group": "P6_3/mmc", "property": "orbital make-up of the electronic states", "method": {"name": "r²SCAN, with Löwdin's projections of the states", "program": "our DFT code", "known_error": "In our tests on 61 crystals, our DFT code and VASP agreed within 0.05 eV on a centre and 1 point on a share nine times in ten, but another choice of orbitals often changes a share by 10 to 60% of itself, and typically moves a centre by 0.1 eV, or by 0.3 for an early metal's d and 0.7 for a metal's p."}, "notes": ["Our DFT code projects the states on free atoms' orbitals, made orthogonal by Löwdin's method, and our own script averages over energy, so counts and shares are approximate.", "A shell's centre is the mean energy of the middle 80% of its filled states, over all its element's atoms, and its marks are the means around their 10% and 90% points. Its count includes its share of the bonds, so a formally empty shell has one too.", "Energies are from the Fermi level, and states are counted down to −12 eV, or −17 for La 5d and Si 3p. A shell may have gaps between its marks, so its centre is a mean and needn't be a level. Weight in a distant band can pull a mark far out, and the centre too.", "Densities of states are of both spins, and are converged to about 5%, except beside narrow peaks and in dips. Those at the Fermi level are averaged over about 0.1 eV, so beside a steep edge they take in its tail.", "The rest of the states lies in shells that aren't named, such as most elements' outer s, or in no orbital, as between the atoms. Most metals' empty p shells aren't projected on, so their neighbours' counts and shares take in part of that weight.", "The d shell of La is wide enough to take in part of the neighbours' states, so its weight in the filled states and at the Fermi level can be too high.", "The f shell of La is empty in the free atom, so its count is mixed in from other states, and its weight in the filled states and at the Fermi level depends much on the projection.", "These states are calculated without spin–orbit coupling, which would split Ir 5d."], "caution": "The crystal's structure or ground state is in some doubt; see the notes after the results.", "structure": {"cell": {"a": 4.129, "c": 8.893}, "sites": [["La", "2a", 0, 0, 0], ["Ir", "2c", "1/3", "2/3", 0.25], ["Si", "2d", "1/3", "2/3", 0.75]], "relaxed_in": "r²SCAN", "starting_structure": "a calculated one from the Alexandria database"}, "values": {"filled_shells": {"La 5d": {"electrons_per_atom": 2.1, "centre_eV": -2.65, "lower_mark_eV": -7.0, "upper_mark_eV": -0.4}, "La 4f": {"electrons_per_atom": 0.2, "centre_eV": -2.01, "lower_mark_eV": -4.7, "upper_mark_eV": -0.2}, "Ir 5d": {"electrons_per_atom": 8.1, "centre_eV": -3.02, "lower_mark_eV": -4.8, "upper_mark_eV": -1.4}, "Si 3p": {"electrons_per_atom": 2.8, "centre_eV": -3.33, "lower_mark_eV": -5.2, "upper_mark_eV": -0.6}}, "states_at_the_fermi_level_per_eV_per_atom": 0.74, "mean_states_per_eV_per_atom_in_ranges_from_the_fermi_level": {"−1.5 to 0 eV": 0.56, "−0.3 to 0 eV": 0.58, "0 to 0.3 eV": 0.92, "0 to 1.5 eV": 0.74}, "shares_at_the_fermi_level_percent": {"La 5d": 32, "Ir 5d": 28, "Si 3p": 26, "La 4f": 4, "the rest": 10}, "states_at_the_fermi_level_per_eV_per_atom_of_its_element": {"La 5d": 0.71, "La 4f": 0.095, "Ir 5d": 0.61, "Si 3p": 0.56}}, "ground_state": {"method": "r²SCAN", "program": "our DFT code", "energy_above_hull_meV_per_atom": 83, "magnetic_order": "none"}, "notes_on_the_results": {"notes": ["Within 1.5 eV of the Fermi level the density of states, per eV and atom and averaged over about 0.1 eV, is highest (1.02) at +0.25 eV. Within 1.5 eV of the Fermi level it is lowest (0.31) at −1.30 eV.", "The remaining notes are on the crystal's structure and ground state.", "The crystal lies 83 meV per atom above another structure of this formula, a measured one (COD 2107015) in space group P2_13."]}, "run_times": {"this_property": ["Our DFT code, r²SCAN single point with density of states (6 atoms, 400 k-points, 2,592-point k-mesh for the density of states): 53 s on 4 vCPUs (Intel Xeon)."]}}